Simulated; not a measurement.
{"formula": "GaAl3N4", "space_group": "Pm", "property": "core-level binding energy in X-ray photoemission", "of": {"line": "Al 2p3/2"}, "method": {"name": "HSE06 without the valence electrons' spin–orbit coupling, with a core electron taken out of one atom in a supercell of 64 atoms, and the valence electrons relaxed (ΔSCF)", "program": "dft", "known_error": "In our tests without moments, this calculation in HSE06 missed 25 measured lines of B to Ti by 0.45 eV on average, mostly on the low side."}, "notes": ["The hole leaves the supercell charged. The DFT code adds 0.53 eV for its periodic images, with the electrons' permittivity of 4.4 to 4.6 that it gives in r²SCAN.", "Counted from the valence band's top, an energy tells as much of that top as of the atom's charge, and a spectrum that is counted from the Fermi level would lie higher.", "The sites of Al are numbered as the structure lists them, and a value without a site is the mean over its atoms.", "The energies are the calculation's own, with no measured line to set their scale. In the supercell, the DFT code's search for a lower state of the electrons was off. Satellites, vibrations and surfaces are left out.", "The remaining notes are on the crystal's structure and ground state.", "The gap in r²SCAN is typically 20 to 30% too narrow, by our tests."], "values": {"binding_energy_from_the_valence_band_top_eV": 70.9, "binding_energy_from_the_valence_band_top_by_site_eV": {"Al1": 70.97, "Al2": 70.91, "Al3": 70.83}, "counted_from": "the valence band's top"}, "structure": {"cell": {"a": 5.038, "b": 3.125, "c": 5.411, "beta": 90.04}, "sites": [["Ga", "1a", 0, 0, 0], ["Al", "1a", 0.4985, 0, 0.3346], ["Al", "1b", 0.4988, 0.5, 0.8313], ["Al", "1b", 0.9992, 0.5, 0.4989], ["N", "1a", 0.3888, 0, 0.9999], ["N", "1a", 0.8761, 0, 0.3403], ["N", "1b", 0.3768, 0.5, 0.4991], ["N", "1b", 0.8741, 0.5, 0.8255]], "relaxed_in": "r²SCAN", "starting_structure": "a calculated one from the Materials Project"}, "ground_state": {"method": "r²SCAN", "program": "dft", "energy_above_hull_meV_per_atom": 4, "magnetic_order": "none"}, "notes_on_the_results": {"notes": ["The same calculation in plain r²SCAN gives a mean of 73.04 eV. Part of that difference is the core's own, and alike in all of the element's crystals."]}, "run_times": {"this_property": ["HSE06 single point (8 atoms, 64 k-points): 11 s on 16 vCPUs (AMD EPYC).", "r²SCAN DFPT permittivity and Born charges with their ground state (8 atoms, 108 k-points, 108-point k-mesh for the density and further k-points of its own for the field's response): 5 s on 16 vCPUs (AMD EPYC).", "pydefect, image-charge correction: 2 s on 4 vCPUs (AMD EPYC).", "HSE06 ΔSCF core-level binding energy from a ground state and a spin-polarised core-hole run, 3 runs (64 atoms, 8 k-points): 8.1 to 17 min each on 16 vCPUs, summing to 37 min.", "r²SCAN single point (8 atoms, 64 k-points): 6 s on 4 vCPUs (AMD EPYC).", "r²SCAN ΔSCF core-level binding energy from a ground state and a spin-polarised core-hole run, 3 runs (64 atoms, 8 k-points): 22 to 40 s each on 16 vCPUs (AMD EPYC), summing to 96 s.", "Together these used 10 vCPU-hours."]}}